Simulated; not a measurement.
{"formula": "FeNi3", "space_group": "Pm-3m", "property": "relaxed structure and ground state", "method": {"name": "r²SCAN+rVV10", "program": "dft", "in_general": "The crystal is relaxed with density functional theory in a plane-wave PAW code, using r²SCAN+rVV10, with spin. That is r²SCAN, a meta-GGA functional, with the nonlocal rVV10 term for dispersion forces. DFT starts from a learned potential's guess (PET-MAD or PET-OMat) where that lies near the starting structure, and from the starting structure too where the guess goes far. A few collinear magnetic orders are tried wherever a moment survives, and the relaxation keeps the starting symmetry unless such an order lowers it. All this is at 0 K, for perfectly ordered crystals, without zero-point energy, spin–orbit coupling or a Hubbard U.", "caveats": ["In our tests, without rVV10, r²SCAN made most magnetic metals' net moments too large, a few by over half. A weak moment can be several times too large, and even a large one may not be real.", "r²SCAN puts the magnetic metals Cr, Fe and Co too low in energy beside many of their compounds, so one that has been made can seem unstable, most of all where that element is among its competing phases. In our tests, the formation energies of CoSb, Co₂P, Zr₂Co, HfCo₂, FeGe, FeSi and Cr₃Si lay about 0.1 to 0.2 eV per atom above measured ones, but those of Pt's alloys with Cr or Fe (CrPt₃, FePt, FePt₃ and Fe₃Pt) lay about as far below."]}, "notes": ["r²SCAN puts the magnetic metals Cr, Fe and Co too low in energy beside many of their compounds, so one that has been made can seem unstable, most of all where that element is among its competing phases. In our tests, the formation energies of CoSb, Co₂P, Zr₂Co, HfCo₂, FeGe, FeSi and Cr₃Si lay about 0.1 to 0.2 eV per atom above measured ones, but those of Pt's alloys with Cr or Fe (CrPt₃, FePt, FePt₃ and Fe₃Pt) lay about as far below.", "In our tests, without rVV10, r²SCAN made most magnetic metals' net moments too large, a few by over half. A weak moment can be several times too large, and even a large one may not be real."], "values": {"volume_Å3_per_atom": 10.74, "density_g_per_cm3": 8.97, "formation_energy_eV_per_atom": -0.13, "cohesive_energy_eV_per_atom": 5.04, "band_gap_eV": 0.0, "magnetic_order": "ferromagnetic", "net_spin_moment_μB_per_formula_unit": 5.29, "largest_atomic_spin_moment_μB": 3.18}, "structure": {"cell": {"a": 3.502}, "sites": [["Fe", "1a", 0, 0, 0], ["Ni", "3c", 0, 0.5, 0.5]], "relaxed_in": "r²SCAN+rVV10", "starting_structure": "a measured one from the Crystallography Open Database", "before_relaxation": {"space_group": "Pm-3m", "cell": {"a": 3.545}, "sites": [["Fe", "1a", 0, 0, 0], ["Ni", "3c", 0, 0.5, 0.5]]}}, "measured": ["Measured at an unlisted temperature: a = 3.545 Å (Ahmed and Bevan, Mineralogical Magazine, 1981; COD 9013941). The relaxed volume is 3.6% smaller."], "notes_on_the_results": {"notes": ["Relaxed FeNi₃: space group Pm-3m, 4 atoms in the primitive cell, 10.74 Å³ per atom, 8.97 g/cm³", "Neighbours: Fe has 12 Ni at 2.48 Å [cuboctahedron]. Ni has 4 Fe at 2.48 Å and 8 Ni at 2.48 Å [cuboctahedron]. The shortest Fe–Fe distance is 3.50 Å.", "Formation energy: −0.130 eV per atom, from ferromagnetic bcc Fe (space group Im-3m) and ferromagnetic fcc Ni (space group Fm-3m).", "Magnetism: ferromagnetic, with a net moment of 5.29 μB per formula unit (μ₀M = 1.437 T). The moments within atomic spheres, whose radii are about 0.4 of each atom's shortest bond and so grow with it, are Fe 3.18, Ni 0.81 μB.", "This is the lowest state found from seven collinear starts. On the structure relaxed from parallel spins, rougher runs with fewer k-points give the states these energies in meV per Fe or Ni atom, by the share of Fe–Fe pairs that are opposed: parallel, 0; 1/6 at 3.50 Å, +61; 1/3 at 3.50 Å, +111; 2/3 at 3.50 Å, +126; all at 3.50 Å, +143. With each relaxed and with the full k-points, the best other state of short period lies 111 meV per Fe or Ni atom higher. An order that turns over less often, as with two layers up and two down, or unevenly, as with one spin in four, lies closer to parallel spins, at +61 meV per Fe or Ni atom in the rougher runs, but isn't counted as the best other state. The list leaves out the state without moments, which lies at +524.", "Band gap (r²SCAN+rVV10): none, so it is a metal. The density of states at the Fermi level, averaged over about 0.1 eV, is 0.60 per eV per atom. Its spin polarisation is 58%, in favour of the minority spin."]}, "run_times": {"this_calculation": ["r²SCAN+rVV10 single point, 9 runs: from 4 s (4 atoms, 864 k-points, spin-polarised, light settings) to 21 s (8 atoms, 432 k-points, spin-polarised, light settings) on 4 vCPUs, summing to 83 s.", "r²SCAN+rVV10 single point, 2 runs (spin-polarised): 14 s (8 atoms, 980 k-points) and 36 s (16 atoms, 256 k-points, light settings) on 16 vCPUs.", "r²SCAN+rVV10 relaxation (4 atoms, 864 k-points, spin-polarised, 4 steps): 61 s on 4 vCPUs (Intel Xeon).", "r²SCAN+rVV10 relaxation, 3 runs (spin-polarised): from 31 s (4 atoms, 5,324 k-points, 5 steps) to 62 s (8 atoms, 432 k-points, 6 steps) on 16 vCPUs (AMD EPYC), summing to 2.2 min.", "r²SCAN+rVV10 single point with band energies (4 atoms, 5,324 k-points, bands at 176 k-points, spin-polarised): 32 s on 4 vCPUs (AMD EPYC).", "Together these used 60 vCPU-minutes."]}}